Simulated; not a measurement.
{"formula": "Ca5Si2O8(CO3)", "space_group": "P2_1/c", "property": "point defect", "of": {"defect": "F on O's site", "site": ["O", "4e", 0.0337, 0.1523, 0.6162]}, "method": {"name": "HSE06 supercell at one k-point, with the atoms held where r²SCAN left them after a search in PBEsol, and corrected for its size", "program": "VASP 6.6.1, with our DFT code for the band gap and the permittivities, and pydefect 0.10.1 for the correction"}, "notes": ["Only the nearest neighbours are listed, so longer bonds may be left out.", "The remaining notes are on the crystal's structure and ground state.", "The gap in r²SCAN is typically 20 to 30% too narrow, by our tests."], "caution": "Some of these results are doubtful; see the notes after them.", "values": {"host_band_gap_eV": 6.39, "stable_charges": null, "transition_levels": [{"charges": "+1/-1", "above_valence_band_eV": null, "below_conduction_band_eV": null}]}, "structure": {"cell": {"a": 14.145, "b": 6.687, "c": 10.456, "beta": 101.35}, "sites": [["Ca", "4e", 0.0445, 0.0608, 0.2602], ["Ca", "4e", 0.111, 0.7418, 0.0323], ["Ca", "4e", 0.3262, 0.0082, 0.1333], ["Ca", "4e", 0.3308, 0.0086, 0.5458], ["Ca", "4e", 0.4264, 0.6599, 0.3595], ["Si", "4e", 0.1044, 0.2497, 0.0266], ["Si", "4e", 0.4434, 0.223, 0.3666], ["C", "4e", 0.2196, 0.6994, 0.3114], ["O", "4e", 0.0305, 0.1617, 0.8991], ["O", "4e", 0.0337, 0.1523, 0.6162], ["O", "4e", 0.1288, 0.7181, 0.2924], ["O", "4e", 0.1653, 0.0686, 0.1095], ["O", "4e", 0.17, 0.0766, 0.4769], ["O", "4e", 0.2638, 0.6974, 0.2141], ["O", "4e", 0.2703, 0.688, 0.4289], ["O", "4e", 0.3887, 0.1667, 0.7349], ["O", "4e", 0.4031, 0.505, 0.8607], ["O", "4e", 0.418, 0.1641, 0.9948], ["O", "4e", 0.4406, 0.7415, 0.1265]], "relaxed_in": "r²SCAN", "starting_structure": "a measured one from the Crystallography Open Database"}, "ground_state": {"method": "r²SCAN", "program": "our DFT code", "energy_above_hull_meV_per_atom": 0, "magnetic_order": "none"}, "notes_on_the_results": {"notes": ["Charges from +1 to −1 were calculated, in a supercell of 152 atoms whose images lie 12.4 Å apart. There, at one mean-value k-point, away from Γ, VASP relaxed 13 defect structures with PBEsol, and then, with r²SCAN, the best at each charge that the defect held. A relaxation stops, often at its first step in the second functional, once it is predicted to gain under 4 meV more in the first or 8 meV in the second, and that gain is counted. One that runs out of steps may have up to 50 meV left. The size correction (after Kumagai and Oba) uses a static permittivity of 8.6 to 11.8 by axis. Of three sites it is on the one that is lowest at a charge of +1, by 0.30 and 1.72 eV in PBEsol. Its other charges were started only there, and on another site its levels may differ. Of the eleven sites that O has, only three were calculated.", "VASP then ran HSE06 on three of the defect's structures and on the perfect cell, with the atoms held. Those are the states that were stable in r²SCAN or might become so, and the hybrid hasn't tested any other charge. The valence-band top is the perfect cell's highest level, moved by r²SCAN's step from its k-point to the true top, and the gap of 6.4 eV is HSE06's by our DFT code.", "The study in r²SCAN has these doubts. At a charge of −1, but for the move of the conduction-band bottom to HSE06's, electrons are bound hardly more deeply than in the perfect crystal, if at all, and may lie on the host. So that charge isn't counted. Whether a charge more negative than +1 is stable isn't known, since that turns on an energy that this method can't give. The hybrid ran only on its structures, so a level beside a charge of −1 isn't settled here either.", "As the Fermi level rises through the gap, the defect's charge seems to go from +1 to −1. (+1/−1) isn't settled, and came out 5.04 eV above the valence-band top and 1.35 eV below the conduction-band bottom. It takes more than one electron at once (negative U), and there the charge 0 lies 0.32 eV higher.", "Counting from the valence-band top, the study from r²SCAN's energies, in the same gap, has (+1/−1) at 4.95 eV. Not all of that study's levels are settled.", "At a charge of +1, it has 1 Si at 1.72 Å and 2 Ca at 2.51 Å, where O had 1 Si at 1.64 Å and 3 Ca at 2.34 to 2.43 Å (of which 1 Ca is now 2.60 Å away). At a charge of −1, it has 3 Ca at 2.20 to 2.38 Å and 1 O at 2.62 Å, where O had 1 Si at 1.64 Å, 3 Ca at 2.34 to 2.43 Å and 1 O at 2.80 Å (of which 1 Si is now 2.96 Å away), and lies 0.3 Å off the site, and one Si atom has moved 1.0 Å away from the defect's site.", "HSE06 often makes so wide a gap too narrow, by a few tenths of an eV or, in the widest, by over 2 eV, so levels may lie further from one edge or both than is given, and one just inside the true gap may be missed."], "on_the_method": {"known_error": "Twenty donors' levels were 0.13 eV from measured ones on average, but the eight deeper than 0.1 eV were 0.3 off and the worst 1.2."}}, "run_times": {"this_property": ["Our DFT code, r²SCAN single point (76 atoms, 12 k-points): 11 s on 16 vCPUs (AMD EPYC).", "Our DFT code, HSE06 single point with band energies (76 atoms, 9 k-points, bands at 1 k-point): 6.3 min on 32 vCPUs (AMD EPYC).", "Our DFT code, r²SCAN single point with band energies (76 atoms, 30 k-points, bands at 4 k-points): 28 s on 16 vCPUs (AMD EPYC).", "Our DFT code, r²SCAN DFPT Γ-point phonons, permittivity and Born charges with their ground state (76 atoms, 12 k-points, further k-points of its own for the field's response): 6.1 min on 16 vCPUs (AMD EPYC).", "pydefect, finite-size charge corrections, 14 runs: 2 to 4 s each on 4 vCPUs, summing to 37 s.", "Its runs, timed or not, include those on the perfect crystal, and the semilocal search for the defect's structures."]}}